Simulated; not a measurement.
{"formula": "MgZrMn4", "space_group": "F-43m", "property": "a calculation that gave no result", "of": {"calculation": "magnetocrystalline anisotropy", "settings": {"functional": "r2SCAN", "self-consistent": false}}, "method": {"name": "magnetocrystalline anisotropy, for the crystal as relaxed in r²SCAN", "program": "dft"}, "notes": ["The remaining notes are on the crystal's structure and ground state.", "r²SCAN can give a metal moments that are too large, or that the real one lacks, and can choose the wrong order.", "r²SCAN's large moments on Mn made several metals' volumes over 5% too large in our tests."], "caution": "The crystal's structure or ground state is in some doubt; see the notes after the results.", "structure": {"cell": {"a": 7.346}, "sites": [["Mg", "4a", 0, 0, 0], ["Zr", "4c", 0.25, 0.25, 0.25], ["Mn", "16e", 0.6248, 0.6248, 0.6248]], "relaxed_in": "r²SCAN", "starting_structure": "a calculated one from the Alexandria database"}, "ground_state": {"method": "r²SCAN", "program": "dft", "energy_above_hull_meV_per_atom": 71, "magnetic_order": "antiferromagnetic"}, "notes_on_the_results": {"notes": ["The anisotropy is not settled, since spin–orbit coupling cants the spins or mixes the levels too strongly for second variation to hold. Second variation gives K = −5.30 MJ/m³, which isn't given as a value. Spin–orbit coupling is added to the collinear state by second variation. In r²SCAN the spin moments within atomic spheres are Mg ±0.07, Mn ±3.38 μB. The finest k-mesh has 6,615 points, with 115 empty bands and a smearing of 0.1 eV.", "The remaining notes are on the crystal's structure and ground state.", "In its magnetic order, a distortion strains the crystal by up to 0.5% and shifts atoms by up to 0.03 Å, which is averaged out in the structure that is given."]}, "run_times": {"this_calculation": ["r²SCAN single point with force-theorem magnetic anisotropy, 3 runs (12 atoms, 245 k-points, spin-polarised): from 30 s to 5.4 min (6,615-point k-mesh for the non-self-consistent bands) on 16 vCPUs (AMD EPYC), summing to 8.2 min.", "pymatgen, Ewald sums of magnetic dipoles: 3 s on 4 vCPUs (AMD EPYC).", "Together these used 2.2 vCPU-hours."]}}